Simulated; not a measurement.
{"formula": "LaO(NO3)", "space_group": "Pcca", "property": "lattice thermal conductivity", "of": {"temperature_K": 600}, "method": {"name": "the phonons' Boltzmann equation with three-phonon, four-phonon and isotope scattering, and wave-like tunnelling between branches, on forces from r²SCAN+rVV10", "program": "Our DFT code, phono3py 4.13 and FourPhonon 1.3, with our own scripts for the force constants", "known_error": "In our tests near 300 K, some in PBEsol, crystals that were too anharmonic for this method or had imaginary modes came out at 0.3 to 4 times the measured value."}, "notes": ["The crystal is taken as perfectly ordered, and any mixing of its elements on one kind of site, as in a solid solution, would usually lower the conductivity, and greatly if their masses differ widely.", "An element's sites are numbered in the order in which the structure lists them.", "Wavevectors q are in the reciprocal axes of the conventional cell.", "The remaining notes are on the crystal's structure and ground state.", "Only estimates put some other structures of this formula higher, so one may still be lower. They rest partly on a stored DFT result in VASP's r²SCAN+rVV10, shifted by a fit to the scale of our DFT code's r²SCAN+rVV10, and partly on a structure that a learned potential relaxed, and DFT didn't.", "The gap in r²SCAN+rVV10 is typically 20 to 30% too narrow, by our tests."], "caution": "Some of these results are doubtful; see the notes after them.", "values": {"conductivity_W_per_m_K": null}, "structure": {"cell": {"a": 5.818, "b": 9.024, "c": 5.817}, "sites": [["La", "4c", 0, 0.1353, 0.25], ["N", "4c", 0, 0.6287, 0.25], ["O", "4c", 0, 0.4954, 0.25], ["O", "4d", 0.25, 0, 0.0107], ["O", "8f", 0.1303, 0.2965, 0.8835]], "relaxed_in": "r²SCAN+rVV10", "starting_structure": "a guess, made by putting other elements into another crystal's structure, and relaxing or resizing it with learned potentials"}, "ground_state": {"method": "r²SCAN+rVV10", "program": "our DFT code", "energy_above_hull_meV_per_atom": 0, "magnetic_order": "none"}, "notes_on_the_results": {"notes": ["The conductivity isn't settled, since the calculation gives its phonons a mean width of 31.3% of their frequencies, counting none as over 100%, which is too wide for the method, whose limit is 8%. That width may be the method's error, since the crystal has stiff bonds, with phonons up to 1628 cm⁻¹, and where such bonds swing, as in a molecular ion, this method can overstate four-phonon scattering. Without four-phonon scattering, whose calculated rates are unsure once they are so high, the mean width would be 6.0%. The fitted force constants give no imaginary phonon.", "Much of the heat would pass by tunnelling between modes, which this method overestimates in a crystal of weakly bound layers, chains or molecules. The solution itself came to 1.24 W/(m K), as a mean over directions. That and the figures below may be far off, and count as no values. In our tests, crystals that were too anharmonic mostly came out at 0.4 to 0.9 times their measured conductivities, but CuI at 4 times. The force constants were fitted to the forces in 58 randomly displaced supercells, with Born charges found by perturbation theory in our DFT code with r²SCAN.", "By direction, the solution came to 1.21 W/(m K) along a, 1.10 along b and 1.41 along c. The lowest isn't settled, since much of it is tunnelling between modes, which this method overestimates across weakly bound layers or chains.", "The heat capacity is 2.79 MJ/(m³ K). In displacements as large as classical thermal motion's, the cubic forces are 18% of the harmonic ones. The strongest bonds set that figure, which says little of a loosely held atom. Over all the modes, most of which carry little heat, the phonons' widths are on average 31.3% of their frequencies, and would be 6.0% without four-phonon scattering. Four-phonon collisions make 32% of the scattering of those that carry the heat.", "Half of the heat is carried by phonons below 312 cm⁻¹, and nine tenths below 481, in a spectrum that reaches 1628 and whose widest gap runs from 813 to 1061. Half is carried by free paths of over 0.91 nm, in modes that hold 3.3% of the heat capacity. Half is carried by phonons that are faster than 2.7 km/s, and half by those that live longer than 0.27 ps. These medians follow whichever modes still carry the heat, so more scattering can raise them.", "By frequency, in steps of 100 cm⁻¹ from zero, the shares of the heat are 30, 7, 7, 34, 14 and 5%, with 1% above 600. By branch, counted from the lowest at each wavevector, the first 6 carry 12, 10, 3, 2, 0 and 1%, and the other 66 together 73%.", "These are the 8 modes with the largest shares of the heat on this mesh of 245 wavevectors, each with its number of equivalent wavevectors, its frequency, speed and lifetime, and their joint share: branch 1 at q = (0, 0, 1/7), ×2, 22 cm⁻¹, 2.6 km/s, 7.1 ps, 2.6%; branch 1 at q = (1/7, 0, 0), ×2, 22 cm⁻¹, 2.7 km/s, 6.2 ps, 2.4%; branch 43 at q = (0, 1/5, 1/7), ×4, 389 cm⁻¹, 12 km/s, 0.22 ps, 1.9%; branch 2 at q = (1/7, 0, 1/7), ×4, 37 cm⁻¹, 2.9 km/s, 2.2 ps, 1.7%; branch 43 at q = (0, 2/5, 1/7), ×4, 359 cm⁻¹, 10 km/s, 0.25 ps, 1.6%; branch 43 at q = (1/7, 2/5, 1/7), ×8, 394 cm⁻¹, 7.3 km/s, 0.24 ps, 1.5%; branch 2 at q = (0, 0, 1/7), ×2, 22 cm⁻¹, 2.5 km/s, 4.0 ps, 1.4%; branch 43 at q = (1/7, 1/5, 0), ×4, 401 cm⁻¹, 9.6 km/s, 0.26 ps, 1.3%. The modes nearest Γ also stand for the longer waves that the mesh misses, so their shares, and those of the lowest frequencies, depend on the mesh. The four-phonon rates are sampled at random, so the lifetime and share of a mode that is scattered mostly that way can be far off.", "It would be 47% higher without four-phonon scattering, the same with one isotope of each element, and 1% lower by relaxation times, which treat every collision as resisting the flow. Tunnelling between modes gives 68% of it, or 0.84 W/(m K), which is left out of the shares of the heat above. Our own correction for the longest sound waves, which phono3py's mesh samples poorly, gives 2% of the conductivity. In grains of 100 nm, whose walls scatter every phonon, it is 1.23 W/(m K), or 99% as much. That includes 0.84 W/(m K) of tunnelling, which was calculated again with the walls' scattering added to the modes' widths. Of the heat in those grains, tunnelling aside, half is carried below 316 cm⁻¹ and nine tenths below 481, and the lowest three branches carry 23%. Tunnelling isn't calculated again for the mean values without four-phonon scattering and with one isotope of each element, but is held at 0.84 W/(m K).", "By the fitted force constants, the lowest optical mode at Γ is 49 cm⁻¹, with 84% of its kinetic energy on O (45% on O3 and 39% on O1) and 14% on N; and the lowest mode of the waves that double the cell, at q = (0, 1/2, 0), is 33 cm⁻¹, moving the atoms mostly along c, with 60% of its kinetic energy on La and 34% on O (24% on O3). Under 40 cm⁻¹ the fit can be off by tens of cm⁻¹, and can hide a weak instability. A mode can be low because its atoms are heavy, so these shares needn't show which atom is held most loosely.", "At 600 K its phonons are strongly damped. Heat then also shifts their frequencies, which is left out, and can change the value by a third or more. The widths and the four-phonon share may be too high, and the conductivity too low, since the crystal has stiff bonds, with phonons up to 1628 cm⁻¹, and where such bonds swing, as in a molecular ion, this method can overstate four-phonon scattering.", "A separate calculation of its harmonic spectrum, by frozen waves, found no imaginary mode at its own wavevectors."]}, "run_times": {"this_property": ["Drawing of randomly displaced supercells: 3 s on 4 vCPUs (AMD EPYC).", "Our DFT code, r²SCAN+rVV10 single point, 62 runs: from 9 s (72 atoms, 4 k-points) to 30 s (120 atoms, 6 k-points) on 16 vCPUs (AMD EPYC), summing to 19 min.", "Our DFT code, r²SCAN DFPT permittivity and Born charges with their ground state (24 atoms, 36 k-points, further k-points of its own for the field's response): 18 s on 16 vCPUs (AMD EPYC).", "phono3py and FourPhonon, phonon Boltzmann transport with three-phonon scattering and randomly sampled four-phonon processes, after a fit of force constants to given forces (24 atoms, 245 three-phonon q-points): 7.0 min on 16 vCPUs (Intel Xeon).", "Together these used 7.1 vCPU-hours."]}}